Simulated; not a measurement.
{"formula": "BiN2F5", "space_group": "Immm", "property": "Seebeck coefficient against doping and temperature", "of": {"carriers": "holes"}, "method": {"name": "Boltzmann equation at a constant relaxation time, on HSE06's bands with spin–orbit coupling", "program": "The DFT code and BoltzTraP2 26.3.1", "known_error": "In our only tests with gaps over 1 eV in r²SCAN, on three oxides and TiCoSb, whose gaps reach 2.2 eV, it fell short of all 14 measured coefficients, typically by a third. Our tests had bands that were fitted to HSE06's levels at fewer k-points."}, "notes": ["Each mass is that of one parabolic band with as many holes and the same conductivity or Seebeck coefficient.", "While one sign of carrier conducts, the coefficient depends on how the relaxation time changes with energy, and not on its length. The second set of values has scattering in proportion to the density of states, which in doped crystals missed measurements by more, nearly always falling short, and sometimes had the wrong sign.", "Doping only moves the Fermi level in the static crystal's bands, which is crude at 10²¹ per cm³. Phonon drag and polarons are left out, and whether the crystal can be so doped or so heated isn't calculated."], "caution": "Some of these results are doubtful; see the notes after them.", "structure": {"cell": {"a": 4.274, "b": 7.269, "c": 8.795}, "sites": [["Bi", "2a", 0, 0, 0], ["N", "4h", 0, 0.0752, 0.5], ["F", "2b", 0, 0.5, 0.5], ["F", "8l", 0, 0.1897, 0.1587]], "relaxed_in": "r²SCAN+rVV10", "starting_structure": "a calculated one from the Alexandria database"}, "values": {"net_doping_per_cm3": [1e+18, 1e+19, 1e+20, 1e+21], "seebeck_coefficient_microvolt_per_K": {"300 K": [838, 640, 441, 240], "600 K": [877, 678, 480, 280], "900 K": [898, 699, 501, 301]}, "seebeck_coefficient_with_scattering_by_density_of_states_microvolt_per_K": {"300 K": [849, 651, 452, 250], "600 K": [885, 686, 488, 288], "900 K": [907, 709, 510, 311]}, "seebeck_coefficient_by_axis_microvolt_per_K": {"a": {"300 K": [922, 724, 526, 335], "600 K": [987, 789, 590, 390], "900 K": [984, 786, 587, 387]}, "b": {"300 K": [830, 631, 432, 230], "600 K": [854, 656, 457, 256], "900 K": [871, 672, 474, 274]}, "c": {"300 K": [900, 702, 504, 309], "600 K": [946, 747, 549, 349], "900 K": [948, 749, 550, 350]}}, "conductivity_over_relaxation_time_1e18_per_ohm_m_s": {"300 K": [0.0027, 0.027, 0.27, 2.6], "600 K": [0.002, 0.02, 0.2, 1.9], "900 K": [0.0016, 0.016, 0.16, 1.5]}, "conductivity_over_relaxation_time_by_axis_1e18_per_ohm_m_s": {"a": {"300 K": [0.00019, 0.0019, 0.019, 0.19], "600 K": [0.00035, 0.0035, 0.035, 0.36], "900 K": [0.00044, 0.0044, 0.044, 0.45]}, "b": {"300 K": [0.0071, 0.071, 0.71, 6.9], "600 K": [0.0047, 0.047, 0.47, 4.5], "900 K": [0.0033, 0.033, 0.33, 3.2]}, "c": {"300 K": [0.00073, 0.0073, 0.073, 0.74], "600 K": [0.00098, 0.0098, 0.098, 1.0], "900 K": [0.001, 0.01, 0.1, 1.0]}}, "fermi_level_below_the_valence_band_top_eV": {"300 K": [-0.21, -0.15, -0.09, -0.03], "600 K": [-0.45, -0.33, -0.22, -0.09], "900 K": [-0.71, -0.53, -0.35, -0.17]}, "conductivity_mass_in_electron_masses": {"300 K": [10, 10, 11, 11], "600 K": [14, 14, 14, 14], "900 K": [18, 18, 18, 18]}, "seebeck_mass_in_electron_masses": {"300 K": [14, 14, 14, 14], "600 K": [9.7, 9.7, 9.7, 9.4], "900 K": [7.6, 7.6, 7.6, 7.4]}, "highest_power_factor_over_relaxation_time_1e10_W_per_m_K2_s": {"300 K": 15, "600 K": 15, "900 K": 14}, "doping_at_that_power_factor_per_cm3": {"300 K": 1e+21, "600 K": 1e+21, "900 K": 1e+21}, "seebeck_coefficient_at_that_power_factor_microvolt_per_K": {"300 K": 240, "600 K": 280, "900 K": 301}, "gap_of_these_bands_eV": 4.46}, "ground_state": {"method": "r²SCAN+rVV10", "program": "dft", "energy_above_hull_meV_per_atom": 62, "magnetic_order": "none"}, "notes_on_the_results": {"notes": ["The holes are so heavy that they may hop rather than move in bands, which the calculation assumes.", "HSE06's levels were calculated at every k-point. A rough fit to them, from r²SCAN's bands, served only to choose the first of those k-points.", "The bands have a gap of 4.46 eV, against a gap of 3.15 eV in r²SCAN with spin–orbit coupling.", "Within 0.3 eV of their top, the valence bands have maxima at the zone-boundary point k = (0, 0.5, 0.5) (one valley), at the zone-boundary point k = (0, 0, 1) (one valley, 0.08 eV lower) and at a point near k = (0.04, 0.23, 0.08) (one valley, 0.22 eV lower). Here k is in the reciprocal axes of the conventional cell. Valleys with a barrier of under 15 meV between them count as one. Where two bands cross, the interpolation can make the crossing look like a valley.", "The sums count the calculated bands' states within 1.2 eV of the band edges, with BoltzTraP2's limit on the Fermi function's argument (fd._FD_XMAX) set to 60. For the second set, our script finds the mean squared velocity at each energy in bins of 0.005 meV, on up to eight randomly shifted k-meshes.", "BoltzTraP2 interpolated the bands from 190 k-points that symmetry leaves distinct, and misses further points near the edges by about 1 meV. As a check, the sums were repeated with those further points in the interpolation, with other random shifts. That changes the given tables of Seebeck coefficients and conductivities by 1% or less, with a coefficient's size taken as at least 86 μV/K and at most 500.", "The values without an axis are for grains of all orientations side by side. It can conduct under 5% as well along a as it does at best, so the coefficient there is of little use.", "The highest power factor is sought among the dopings of 10¹⁷ to 10²¹ per cm³ that give the coefficient the carriers' own sign, and leave the Fermi level within 0.5 eV of the gap. At 300, 600 and 900 K it is still rising at one of those limits.", "The remaining notes are on the crystal's structure and ground state.", "The crystal's relaxation began in space group P-1 with 8 atoms in the primitive cell, and ended within 0.03 Å of the higher symmetry of space group Immm.", "Spin–orbit coupling narrows the gap in r²SCAN+rVV10 little, if at all. In our tests on such compounds of Pb, Bi or Po, that gap was typically 20 to 30% narrower than HSE06's, which may itself be too wide."]}, "run_times": {"this_property": ["r²SCAN single point, 2 runs (8 atoms): 7 s (72 k-points) and 9 s (288 k-points) on 4 vCPUs (AMD EPYC).", "r²SCAN single point with band energies, 2 runs (8 atoms, 72 k-points): 6 s (bands at 33 k-points) and 12 s (bands at 107 k-points) on 4 vCPUs (AMD EPYC).", "r²SCAN+SOC single point with band energies, 5 runs (8 atoms, 72 k-points): from 7 s (bands at 15 k-points) to 20 s (bands at 144 k-points) on 16 vCPUs (Intel Xeon), summing to 68 s.", "Gaussian-process model of a hybrid's correction to the bands, 4 runs: 1 to 3 s each on 4 vCPUs (AMD EPYC), summing to 7 s.", "HSE06+SOC single point with band energies, 3 runs (8 atoms, 45 k-points, light settings): from 23 s (bands at 28 k-points) to 90 s (bands at 20 k-points) on 16 vCPUs, summing to 2.6 min.", "HSE06+SOC single point with band energies, 2 runs (8 atoms, 45 k-points, light settings): 5.6 min (bands at 195 k-points) and 8.5 min (bands at 196 k-points) on 16 vCPUs (Intel Xeon).", "BoltzTraP2, band interpolation and Boltzmann transport, 2 runs (8 atoms, 11 bands): 19 s (230 irreducible k-points) and 20 s (190 irreducible k-points) on 4 vCPUs (AMD EPYC).", "BoltzTraP2, band interpolation and search for valleys (8 atoms, 11 bands, 190 irreducible k-points): 3 s on 4 vCPUs (AMD EPYC).", "Together these used 4.9 vCPU-hours."]}}